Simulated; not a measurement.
{"formula": "Fe4Pd5Pt4", "space_group": "I4/m", "property": "magnetic ground state among collinear orders", "method": {"name": "r²SCAN", "program": "dft", "known_error": "On metals of V to Ni other than oxides and halides in our tests, it told rightly whether a magnet has a net moment or is an antiferromagnet in 82 of 96, made strong magnets' net moments 14% too large on average, and gave moments to 13 of 22 that have no magnetic order. Its competing phases and elements may have used any of our builds. Put on one zero, their energies agreed within 0.13 meV per atom in nine of ten, but about one magnetic run in fifty ended in another state."}, "notes": ["The moments are spins alone, and a site's is that within a sphere whose radius is about 0.4 of its atom's shortest bond.", "A label such as Pd1 counts that element's sites, in the structure's order.", "The values with spin–orbit coupling rest on a further run, with no atom moved and the spins started along c. All the others leave it out.", "Moments that are too large can reverse the polarisation's sign, as they do in iron.", "r²SCAN puts the magnetic metals Cr, Fe and Co too low in energy beside many of their compounds, so one that has been made can seem unstable, most of all where that element is among its competing phases.", "In our tests r²SCAN made most magnetic metals' net moments too large, a few by over half. A weak moment can be several times too large, and even a large one may not be real."], "caution": "Some of these results are doubtful; see the notes after them.", "structure": {"cell": {"a": 9.707, "c": 3.974}, "sites": [["Fe", "8h", 0.1391, 0.2341, 0], ["Pd", "2a", 0, 0, 0], ["Pd", "8h", 0.3108, 0.4418, 0], ["Pt", "8h", 0.0912, 0.6209, 0]], "relaxed_in": "r²SCAN", "starting_structure": "a calculated one from the Alexandria database"}, "values": {"magnetic_order": "ferromagnetic", "kind_of_order_is_decided_in_this_method": true, "net_moment_μB_per_formula_unit": 16.75, "magnetisation_T": 1.04, "site_moments_μB": {"Fe": 3.48, "Pd1": 0.38, "Pd2": 0.34, "Pt": 0.4}, "spin_polarisation_at_fermi_level_percent": -61, "with_spin_orbit": {"sizes_of_spin_moments_μB": {"Fe": 3.46, "Pd": 0.33, "Pt": 0.38}, "net_spin_moment_μB_per_formula_unit": 16.52}, "without_it_on_the_same_k_points": {"sizes_of_spin_moments_μB": {"Fe": 3.47, "Pd": 0.34, "Pt": 0.39}, "net_spin_moment_μB_per_formula_unit": 16.63}, "list_of_orders": [{"order": "parallel spins", "energy_meV_per_magnetic_atom": 0}, {"order": "spins opposed in all of the Fe–Fe pairs at 2.95 Å, all at 3.74 Å and none at 3.97 Å", "energy_meV_per_magnetic_atom": 77}, {"order": "spins opposed in none of the Fe–Fe pairs at 2.95 Å, half at 3.74 Å and none at 3.97 Å", "energy_meV_per_magnetic_atom": 79}, {"order": "spins opposed in half of the Fe–Fe pairs at 2.95 Å, none at 3.74 Å and none at 3.97 Å", "energy_meV_per_magnetic_atom": 80}]}, "ground_state": {"method": "r²SCAN", "program": "dft", "energy_above_hull_meV_per_atom": 14}, "notes_on_the_results": {"notes": ["By their coarse meshes of k-points, the list's energies can be several meV off.", "The polarisation is averaged over about 0.1 eV, and is negative since it favours the minority spin.", "This is the lowest state found from 12 collinear starts. The list's distances and energies, per Fe, are from rougher runs with fewer k-points, on the structure relaxed from parallel spins. With the two compared states relaxed and with the full k-points, the best other state lies 74 meV per Fe higher. The list leaves out further states, from +82 up."]}}